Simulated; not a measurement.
{"series": "Exchange of hydroxide, oxide or water for C₂H₅NO₂, to give M(IV) with 2 × glycinate, at a net charge of 0", "what_changes": "the element M", "about": "These values are gathered from the members' own records, and the series may have further members that aren't given here. A pair of members is compared in the methods that have both. The methods disagree on it if two put it in opposite orders, each by more than any stated margin, and it's otherwise too close to tell if one is within that margin. Signs are counted likewise. A percentage is null where the mean size is within the margin. Agreement between methods doesn't show that they're right.", "quantities": [{"quantity": "log₁₀ K of exchange, with 12 outer waters", "methods_and_checks": ["Single points in def2-TZVPD and SMD water, with any CCSD(T) in a local approximation (DLPNO) and near its basis limit, on B3LYP-D4's structures and vibrations of the lowest forms that a learned potential proposed, at 25 °C. Any CCSD(T) has ωB97M-V's outer waters. All methods share their arrangements, which scatter by about 6 kJ/mol a solute, so small differences between members may be chance. We found too few measured constants of this sort to check it. As a rough guide, this is the check of our binding constants. Against 553 binding constants that were measured, or follow from measured constants, ωB97M-V's values with 12 outer waters were 2.5 powers of ten off on average (50% of their mean size), with a mean error of +1.8.", {"for": ["Ti"], "about": "The local approximation can err more for a metal's oxo ions than for other species. On seven such reactions it was within 0.04 eV of canonical CCSD(T) for four, and off by 1.0, 2.2 and 2.3 powers of ten for the rest, the last being for HMnO₄'s pKa with no outer waters, which it puts at −2.0 against the canonical −4.3 (about 50% off)."}], "members": [{"member": "Si", "note": "[Si(C₂H₄NO₂)(OH)₃] + C₂H₅NO₂ ⇌ [Si(C₂H₄NO₂)₂(OH)₂] + H₂O.", "ωB97M-V": 1.2, "PBE0-D3(BJ)": 1.0, "r²SCAN-D4": -0.5, "CCSD(T)": 0.9}, {"member": "Ti", "note": "[Ti(C₂H₄NO₂)(OH)₃(H₂O)] + C₂H₅NO₂ ⇌ [Ti(C₂H₄NO₂)₂(OH)₂] + 2 H₂O.", "ωB97M-V": -2.2, "PBE0-D3(BJ)": -1.1, "r²SCAN-D4": -3.2, "CCSD(T)": -0.6}, {"member": "Ge", "note": "[Ge(C₂H₄NO₂)(OH)₃(H₂O)] + C₂H₅NO₂ ⇌ [Ge(C₂H₄NO₂)₂(OH)₂] + 2 H₂O.", "ωB97M-V": 3.2, "PBE0-D3(BJ)": 3.7, "r²SCAN-D4": 2.2, "CCSD(T)": 3.6}, {"member": "Zr", "note": "[Zr(C₂H₄NO₂)(OH)₃(H₂O)] + C₂H₅NO₂ ⇌ [Zr(C₂H₄NO₂)₂(OH)₂(H₂O)₂].", "ωB97M-V": 5.2, "PBE0-D3(BJ)": 1.8, "r²SCAN-D4": 3.1}, {"member": "Sn", "note": "[Sn(C₂H₄NO₂)(OH)₃(H₂O)] + C₂H₅NO₂ ⇌ [Sn(C₂H₄NO₂)₂(OH)₂] + 2 H₂O.", "ωB97M-V": 0.0, "PBE0-D3(BJ)": 0.5, "r²SCAN-D4": -1.8, "CCSD(T)": 0.6}, {"member": "Hf", "note": "[Hf(C₂H₅NO₂)(OH)₄(H₂O)] + C₂H₅NO₂ ⇌ [Hf(C₂H₄NO₂)₂(OH)₂(H₂O)] + 2 H₂O.", "ωB97M-V": 4.8, "PBE0-D3(BJ)": 3.4, "r²SCAN-D4": 1.7, "CCSD(T)": 5.1}], "agreement": {"margin": 0.5, "all methods": {"on_each_member's_sign": {"agree": 4, "disagree": 1, "too_close_to_tell": 1}, "on_each_pair's_order": {"agree": 11, "disagree": 2, "too_close_to_tell": 2}}, "PBE0-D3(BJ) against ωB97M-V": {"on_each_member's_sign": {"agree": 5, "disagree": 0, "too_close_to_tell": 1}, "on_each_pair's_order": {"agree": 11, "disagree": 1, "too_close_to_tell": 3}, "mean_difference": -0.483, "mean_absolute_difference_as_percent_of_the_mean_size": 42.8, "mean_absolute_difference_in_changes_between_members_as_percent_of_their_mean_size": 54.1}, "r²SCAN-D4 against ωB97M-V": {"on_each_member's_sign": {"agree": 4, "disagree": 0, "too_close_to_tell": 2}, "on_each_pair's_order": {"agree": 13, "disagree": 0, "too_close_to_tell": 2}, "mean_difference": -1.78, "mean_absolute_difference_as_percent_of_the_mean_size": 64.5, "mean_absolute_difference_in_changes_between_members_as_percent_of_their_mean_size": 26.0}, "CCSD(T) against ωB97M-V": {"on_each_member's_sign": {"agree": 4, "disagree": 0, "too_close_to_tell": 1}, "on_each_pair's_order": {"agree": 9, "disagree": 0, "too_close_to_tell": 1}, "mean_difference": 0.52, "mean_absolute_difference_as_percent_of_the_mean_size": 28.1, "mean_absolute_difference_in_changes_between_members_as_percent_of_their_mean_size": 23.8}}}, {"quantity": "log₁₀ K of exchange, with no outer waters", "methods_and_checks": ["Single points in def2-TZVPD and SMD water, with any CCSD(T) in a local approximation (DLPNO) and near its basis limit, on B3LYP-D4's structures and vibrations of the lowest forms that a learned potential proposed, at 25 °C. Each species' form was chosen by ωB97M-V, allowing for outer waters, and so needn't be its lowest without them, or in another method. We found too few measured constants of this sort to check it. As a rough guide, this is the check of our binding constants. Against 553 binding constants that were measured, or follow from measured constants, ωB97M-V's values with no outer waters were 9.3 powers of ten off on average (185% of their mean size), with a mean error of +9.3.", {"for": ["Ti"], "about": "The local approximation can err more for a metal's oxo ions than for other species. On seven such reactions it was within 0.04 eV of canonical CCSD(T) for four, and off by 1.0, 2.2 and 2.3 powers of ten for the rest, the last being for HMnO₄'s pKa with no outer waters, which it puts at −2.0 against the canonical −4.3 (about 50% off)."}], "members": [{"member": "Si", "note": "[Si(C₂H₄NO₂)(OH)₃] + C₂H₅NO₂ ⇌ [Si(C₂H₄NO₂)₂(OH)₂] + H₂O.", "ωB97M-V": 1.5, "PBE0-D3(BJ)": 1.2, "r²SCAN-D4": 0.4, "LC-ωPBE-D3(BJ)": 2.4, "CCSD(T)": 1.2}, {"member": "Ti", "note": "[Ti(C₂H₄NO₂)(OH)₃(H₂O)] + C₂H₅NO₂ ⇌ [Ti(C₂H₄NO₂)₂(OH)₂] + 2 H₂O.", "ωB97M-V": 3.6, "PBE0-D3(BJ)": 4.1, "r²SCAN-D4": 2.6, "LC-ωPBE-D3(BJ)": 4.5, "CCSD(T)": 5.1}, {"member": "Ge", "note": "[Ge(C₂H₄NO₂)(OH)₃(H₂O)] + C₂H₅NO₂ ⇌ [Ge(C₂H₄NO₂)₂(OH)₂] + 2 H₂O.", "ωB97M-V": 8.0, "PBE0-D3(BJ)": 8.3, "r²SCAN-D4": 7.2, "LC-ωPBE-D3(BJ)": 9.1, "CCSD(T)": 8.3}, {"member": "Zr", "note": "[Zr(C₂H₄NO₂)(OH)₃(H₂O)] + C₂H₅NO₂ ⇌ [Zr(C₂H₄NO₂)₂(OH)₂(H₂O)] + H₂O.", "ωB97M-V": 3.6, "PBE0-D3(BJ)": 2.8, "r²SCAN-D4": 2.4, "LC-ωPBE-D3(BJ)": 3.2, "CCSD(T)": 3.8}, {"member": "Sn", "note": "[Sn(C₂H₄NO₂)(OH)₃(H₂O)] + C₂H₅NO₂ ⇌ [Sn(C₂H₄NO₂)₂(OH)₂] + 2 H₂O.", "ωB97M-V": 6.9, "PBE0-D3(BJ)": 7.3, "r²SCAN-D4": 5.9, "LC-ωPBE-D3(BJ)": 7.8, "CCSD(T)": 7.4}, {"member": "Hf", "note": "[Hf(C₂H₅NO₂)(OH)₄(H₂O)] + C₂H₅NO₂ ⇌ [Hf(C₂H₄NO₂)₂(OH)₂(H₂O)] + 2 H₂O.", "ωB97M-V": 7.1, "PBE0-D3(BJ)": 6.0, "r²SCAN-D4": 4.4, "LC-ωPBE-D3(BJ)": 7.3, "CCSD(T)": 7.4}], "agreement": {"margin": 0.5, "all methods": {"on_each_member's_sign": {"agree": 5, "disagree": 0, "too_close_to_tell": 1}, "on_each_pair's_order": {"agree": 13, "disagree": 0, "too_close_to_tell": 2}}, "PBE0-D3(BJ) against ωB97M-V": {"on_each_member's_sign": {"agree": 6, "disagree": 0}, "on_each_pair's_order": {"agree": 13, "disagree": 0, "too_close_to_tell": 2}, "mean_difference": -0.167, "mean_absolute_difference_as_percent_of_the_mean_size": 11.1, "mean_absolute_difference_in_changes_between_members_as_percent_of_their_mean_size": 26.3}, "r²SCAN-D4 against ωB97M-V": {"on_each_member's_sign": {"agree": 5, "disagree": 0, "too_close_to_tell": 1}, "on_each_pair's_order": {"agree": 13, "disagree": 0, "too_close_to_tell": 2}, "mean_difference": -1.3, "mean_absolute_difference_as_percent_of_the_mean_size": 25.4, "mean_absolute_difference_in_changes_between_members_as_percent_of_their_mean_size": 22.0}, "LC-ωPBE-D3(BJ) against ωB97M-V": {"on_each_member's_sign": {"agree": 6, "disagree": 0}, "on_each_pair's_order": {"agree": 13, "disagree": 0, "too_close_to_tell": 2}, "mean_difference": 0.6, "mean_absolute_difference_as_percent_of_the_mean_size": 14.3, "mean_absolute_difference_in_changes_between_members_as_percent_of_their_mean_size": 20.7}, "CCSD(T) against ωB97M-V": {"on_each_member's_sign": {"agree": 6, "disagree": 0}, "on_each_pair's_order": {"agree": 13, "disagree": 0, "too_close_to_tell": 2}, "mean_difference": 0.417, "mean_absolute_difference_as_percent_of_the_mean_size": 10.1, "mean_absolute_difference_in_changes_between_members_as_percent_of_their_mean_size": 21.4}}}, {"quantity": "the product's shortest bond from the centre to that ligand, in Å", "methods_and_checks": ["B3LYP-D4 in C-PCM water, with no outer waters. Each species' form was chosen by ωB97M-V, allowing for outer waters, and so needn't be its lowest without them, or in another method."], "members": [{"member": "Si", "note": "In [Si(C₂H₄NO₂)₂(OH)₂].", "B3LYP-D4": 1.829}, {"member": "Ti", "note": "In [Ti(C₂H₄NO₂)₂(OH)₂].", "B3LYP-D4": 1.962}, {"member": "Ge", "note": "In [Ge(C₂H₄NO₂)₂(OH)₂].", "B3LYP-D4": 1.969}, {"member": "Zr", "note": "In [Zr(C₂H₄NO₂)₂(OH)₂(H₂O)].", "B3LYP-D4": 2.157}, {"member": "Sn", "note": "In [Sn(C₂H₄NO₂)₂(OH)₂].", "B3LYP-D4": 2.142}, {"member": "Hf", "note": "In [Hf(C₂H₄NO₂)₂(OH)₂(H₂O)].", "B3LYP-D4": 2.164}]}]}